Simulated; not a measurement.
{"molecule": "Ir(allyl)(CO)", "what": "The cross section and rate for the ionisation of (allyl)(carbonyl)iridium by electrons, with its polarisability, in the gas", "formula": "C4H5IrO", "ligands": {"allyl": "allyl", "CO": "carbonyl"}, "about": "Each species is calculated as one molecule in vacuum, in its lowest form found. Molecules are chosen to fill series, and some have never been made.", "series": ["The ions of M(allyl)(CO), in the gas", "The ions of Ir(CO)X, in the gas", "The ions of Ir(allyl)(CO)ₙ, in the gas"], "method": {"structure": "The lowest form found of the neutral, a singlet, from starts that the learned potential OrbMol-v2 proposed. It was relaxed in ωB97X-D3(BJ), in PySCF.", "cross_section": "The binary-encounter-Bethe (BEB) model of Kim and Rudd (Phys. Rev. A 50, 3954), a formula with no fitted constant, on the binding and kinetic energies of Hartree–Fock orbitals from PySCF 2.15.1. Those are in def2-TZVP. The level with the largest share (94%) of the orbital that ωB97X-D3(BJ)'s ion lacks is moved to ωB97M-V's vertical ionisation energy, as is any that lies above that, and the others keep Hartree–Fock's energies, which are often too deep. The rates depend strongly on those levels, so they're rougher than the peak. It's the total over all the ions that a collision gives, but leaves out excitation followed by autoionisation. Orbitals of like energies are listed together. Atoms beyond Ne have that basis uncontracted, and SBKJC core potentials, after Huo and Kim (Chem. Phys. Lett. 319, 576). Ionisation from those cores is left out.", "on_G₀W₀'s_levels": "The same sum, on ωB97X-D3(BJ)'s orbitals in that basis, with their binding energies from PySCF's G₀W₀ (density-fitted, by analytic continuation), and with no level moved. Each estimates a band of the photoelectron spectrum, without spin–orbit coupling, though beyond about 20 eV a real band often breaks up into satellites. Levels that DFT puts deeper than 40 eV only keep DFT's energies, and are marked so. A level's make-up is Löwdin's, in the free atoms' orbitals.", "dipole_and_polarisability": "ωB97M-V without its VV10 term, in PySCF, with all electrons in x2c-TZVPPall and diffuse functions. The polarisability is the electronic part alone, from the dipole in small static fields."}, "checks_against_measurements": ["On 1 measured peak cross section of a transition metal's compound, BEB on Hartree–Fock's levels is off by 0.30 Å² (2.0%), but that is too few to judge. BEB on G₀W₀'s levels is off by 9.7%.", "The rates, and the cross sections away from the peak, aren't checked.", "On 23 measured first photoelectron bands of transition metals' compounds (mostly closed shells), G₀W₀ is off by a mean of 0.25 eV (2.6%) and at most 0.7 eV, which passes the limit of 5% that was set beforehand. Their deeper levels aren't checked.", "On 16 measured polarisabilities (of hydrides, halides, three metallocenes and OsO4), ωB97M-V is off by a mean of 0.31 Å³ (3.6%), which passes the limit of 6% that was set beforehand, as do its trends. It had no case like this one, so this counts as unchecked."], "vertical_ionisation_energy_eV": {"ωB97M-V": 7.49, "PBE0-D3(BJ)": 7.59, "r²SCAN-D4": 7.66, "B2GP-PLYP-D3(BJ)": 7.8, "CCSD(T)": 7.76}, "Hartree–Fock_orbitals_[binding_eV,kinetic_eV,electrons]": [[8.6, 48.3, 2, "moved to the ionisation energy"], [9.4, 47.6, 2], [9.5, 55.7, 2], [10.1, 52.4, 2], [10.7, 43.2, 2], [12.4, 32.8, 2], [14.6, 33.2, 2], [15.2, 30.5, 2], [16.4, 32.2, 2], [16.8, 51.2, 4], [17.9, 48.4, 2], [18.4, 31.4, 2], [21.1, 37.2, 2], [21.5, 61.4, 2], [25.3, 38.0, 2], [29.9, 39.6, 2], [40.2, 77.2, 2], [65.2, 59.7, 6], [112.5, 45.5, 2], [306.8, 436.0, 8], [561.2, 794.4, 2]], "BEB_cross_section_Å²": {"8 eV": 0.0977, "10 eV": 0.623, "12 eV": 1.75, "15 eV": 3.6, "20 eV": 6.85, "30 eV": 11.8, "50 eV": 15.9, "70 eV": 16.8, "100 eV": 16.4, "200 eV": 13.3, "500 eV": 7.9, "1000 eV": 4.82}, "its_peak": {"eV": 76, "Å²": 16.8}, "BEB_rate_coefficient_for_Maxwellian_electrons_m³_per_s": {"kT = 2 eV": {"value": 9.1e-16, "with_the_methods'_highest_and_lowest_ionisation_energies": [8.1e-16, 9.1e-16]}, "kT = 3 eV": {"value": 5.4e-15, "with_the_methods'_highest_and_lowest_ionisation_energies": [5.1e-15, 5.4e-15]}, "kT = 5 eV": {"value": 2.8e-14, "with_the_methods'_highest_and_lowest_ionisation_energies": [2.7e-14, 2.8e-14]}, "kT = 10 eV": {"value": 1.3e-13, "with_the_methods'_highest_and_lowest_ionisation_energies": [1.2e-13, 1.3e-13]}}, "on_G₀W₀'s_levels": {"G₀W₀_levels_[binding_eV,kinetic_eV,electrons,make-up]": [[7.5, 48.6, 2, "79% Ir 5d"], [7.9, 54.8, 2, "89% Ir 5d"], [8.5, 52.6, 2, "72% Ir 5d"], [8.9, 52.1, 2, "69% Ir 5d"], [10.3, 41.4, 2, "54% C 2p, 36% Ir 5d"], [11.8, 33.4, 2, "74% C 2p"], [13.6, 34.3, 2, "64% C 2p, 30% H 1s"], [14.1, 32.2, 2, "57% C 2p, 28% H 1s"], [15.0, 37.0, 2, "60% C 2p"], [15.1, 49.2, 4, "54% O 2p, 36% C 2p"], [15.7, 53.8, 2, "35% O 2p, 25% C 2p"], [16.8, 29.6, 2, "59% C 2p, 25% H 1s"], [18.4, 61.3, 2, "34% O 2p, 28% C 2s"], [19.1, 35.0, 2, "34% C 2p, 29% H 1s"], [22.1, 39.1, 2, "48% C 2s, 23% H 1s"], [25.7, 40.3, 2, "64% C 2s"], [33.9, 78.3, 2, "58% O 2s"], [58.2, 60.4, 4, "100% Ir 5p", "DFT's"], [59.0, 60.0, 2, "97% Ir 5p", "DFT's"], [101.6, 46.7, 2, "96% Ir 5s", "DFT's"], [280.8, 435.5, 8, "99% C 1s", "DFT's"], [524.5, 793.7, 2, "100% O 1s", "DFT's"]], "BEB_cross_section_Å²": {"8 eV": 0.112, "10 eV": 1.2, "12 eV": 2.61, "15 eV": 4.83, "20 eV": 8.85, "30 eV": 14.4, "50 eV": 18.7, "70 eV": 19.5, "100 eV": 18.9, "200 eV": 15.0, "500 eV": 8.89, "1000 eV": 5.4}, "its_peak": {"eV": 72, "Å²": 19.5}, "BEB_rate_coefficient_for_Maxwellian_electrons_m³_per_s": {"kT = 2 eV": 1.4e-15, "kT = 3 eV": 7.6e-15, "kT = 5 eV": 3.7e-14, "kT = 10 eV": 1.6e-13}, "agreement": "Its first level, at 7.46 eV, is 3% below ωB97M-V's vertical ionisation energy without its spin–orbit shift. Its peak is 16% above that on Hartree–Fock's levels, and its rate at kT = 3 eV is 41% above theirs."}, "in_ωB97M-V": {"dipole_moment_D": 2.19, "mean_polarisability_Å³": 13.4}, "atoms_in_ωB97X-D3(BJ)_Å": "Ir 0.000 0.000 0.000; C 1.383 0.690 -1.346; C 2.088 0.310 -0.145; C 1.935 -1.016 0.283; H 1.365 1.745 -1.602; H 1.413 0.027 -2.210; H 2.507 1.064 0.514; H 2.295 -1.302 1.265; H 1.861 -1.818 -0.449; C -1.397 1.125 -0.502; O -2.180 1.886 -0.853", "run_times": ["ωB97X-D3(BJ) relaxations of a neutral species, with its vibrations, and its single points in four functionals and with spin–orbit coupling, and its ions at that structure, its Hartree–Fock orbitals and its dipole in small fields, in PySCF (11 atoms): 909 s on 8 vCPUs (Intel Xeon).", "ωB97X-D3(BJ) single points of a neutral and its cation, with the neutral's Hartree–Fock orbitals and G0W0 levels, in PySCF (11 atoms): 50 s on 8 vCPUs (Intel Xeon)."]}